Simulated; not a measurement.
{"formula": "NaCuZrS3", "space_group": "Cmcm", "property": "Bader charges", "method": {"name": "r²SCAN, with Bader's analysis of the density", "program": "our DFT code", "known_error": "In our tests on over 100 crystals, our DFT code's and VASP's mean charges of an element differed by 0.01 e in the median, and by about 0.3 e at most, in perchlorates, where our DFT code's match a calculation with all the electrons."}, "notes": ["A Bader charge is not an oxidation state: in a salt it's usually smaller, and in an alloy it also counts how the atoms share the space.", "Our own script averages the atoms' charges, and gives any maximum of the density on a bond between two like atoms of a non-metal or metalloid to those atoms.", "The remaining notes are on the crystal's structure and ground state.", "r²SCAN puts Cu's and Ag's filled d levels too high, so such a compound's gap is typically 0.6 to 1.1 eV too narrow, and can close."], "values": {"mean_charges_e": {"Na": 0.89, "Cu": 0.43, "Zr": 2.16, "S": -1.16}, "mean_basin_volumes_Å3": {"Na": 9.8, "Cu": 12.4, "Zr": 12.4, "S": 27.6}}, "structure": {"cell": {"a": 3.704, "b": 12.969, "c": 9.782}, "sites": [["Na", "4c", 0, 0.2501, 0.25], ["Cu", "4c", 0, 0.5302, 0.25], ["Zr", "4a", 0, 0, 0], ["S", "4c", 0, 0.9229, 0.25], ["S", "8f", 0, 0.3693, 0.5604]], "relaxed_in": "r²SCAN", "starting_structure": "a calculated one from the Materials Project"}, "ground_state": {"method": "r²SCAN", "program": "our DFT code", "energy_above_hull_meV_per_atom": 0, "magnetic_order": "none"}, "run_times": {"this_property": ["Our DFT code, r²SCAN single point with Bader charges (12 atoms, 160 k-points): 24 s on 4 vCPUs (AMD EPYC)."]}}